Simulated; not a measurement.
{"formula": "PdAuF4", "space_group": "C2/c", "property": "magnetic moments under pressure", "method": {"name": "r²SCAN, from cells of slightly less and more volume with the shape and atoms relaxed, at 0 K", "program": "dft", "known_error": "In our tests of r²SCAN on three strongly magnetic metals, the net moment's fall with pressure was within 12% of the measured one in two of them, but three times too small in YFe₂, and in 29 crystals whose d ln m/d ln V was 1 or more, another meta-GGA found no magnetic order in half, and typically differed by a factor of two in the rest."}, "notes": ["The values leave out spin–orbit coupling.", "The remaining notes are on the crystal's structure and ground state.", "Without a U, r²SCAN can turn an insulating oxide or halide with moments into a metal.", "r²SCAN can give a metal moments that are too large, or that the real one lacks, and can choose the wrong order."], "structure": {"cell": {"a": 7.008, "b": 12.857, "c": 5.419, "beta": 128.07}, "sites": [["Pd", "4e", 0, 0.3109, 0.25], ["Au", "4a", 0, 0, 0], ["F", "8f", 0.1842, 0.4237, 0.2124], ["F", "8f", 0.1992, 0.1993, 0.249]], "relaxed_in": "r²SCAN", "starting_structure": "a calculated one from the Alexandria database"}, "values": {"log_moment_slope_with_log_volume": -0.75, "hydrostatic_bulk_modulus_GPa": 31.2}, "ground_state": {"method": "r²SCAN", "program": "dft", "energy_above_hull_meV_per_atom": 95, "magnetic_order": "antiferromagnetic"}, "notes_on_the_results": {"notes": ["With 2% less and more volume (steps of 0.02 in ln V), and the shape and atoms relaxed, in the same magnetic order, the pressure changes by +0.68 and −0.57 GPa, which is a bulk modulus of 31.2 GPa. Each 1% of volume changes a by 0.06%, b by 0.40% and c by 0.51%, and the angles too.", "The integral of the spin density's size, which is 0.22 μB per atom, changes by +1.39% when squeezed and by −1.61% when stretched, so d ln m/d ln V is −0.75."]}, "run_times": {"this_property": ["r²SCAN relaxation in a fixed cell, 9 runs (24 atoms, 252 k-points, spin-polarised): from 83 s (2 steps) to 2.9 min (5 steps) on 16 vCPUs (AMD EPYC), summing to 18 min."]}}